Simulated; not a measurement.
{"formula": "RhAu6Zn12", "space_group": "R-3m", "property": "orbital make-up of the electronic states", "method": {"name": "r²SCAN, with Löwdin's projections of the states", "program": "our DFT code", "known_error": "In our tests on 61 crystals, our DFT code and VASP agreed within 0.05 eV on a centre and 1 point on a share nine times in ten, but another choice of orbitals often changes a share by 10 to 60% of itself, and typically moves a centre by 0.1 eV, or by 0.3 for an early metal's d and 0.7 for a metal's p."}, "notes": ["Our DFT code projects the states on free atoms' orbitals, made orthogonal by Löwdin's method, and our own script averages over energy, so counts and shares are approximate.", "A shell's centre is the mean energy of the middle 80% of its filled states, over all its element's atoms, and its marks are the means around their 10% and 90% points. Its count includes its share of the bonds, so a formally empty shell has one too.", "In our tests against measurement (in arXiv:1505.05245 and arXiv:2007.11150), r²SCAN put the d states of Zn and Cd 1.6 to 3.2 eV too high.", "Energies are from the Fermi level, and states are counted down to −12 eV, or −17 for Zn 3d. A shell may have gaps between its marks, so its centre is a mean and needn't be a level. Weight in a distant band can pull a mark far out, and the centre too.", "Densities of states are of both spins, and are converged to about 5%, except beside narrow peaks and in dips. Those at the Fermi level are averaged over about 0.1 eV, so beside a steep edge they take in its tail.", "These states are calculated without spin–orbit coupling, which would split Au 5d."], "caution": "Some of these results are doubtful; see the notes after them.", "values": {"filled_shells": {"Rh 4d": {"electrons_per_atom": 8.8, "centre_eV": -2.62, "lower_mark_eV": -5.9, "upper_mark_eV": -1.0}, "Au 5d": {"electrons_per_atom": 9.8, "centre_eV": -4.9, "lower_mark_eV": -6.8, "upper_mark_eV": -3.4}, "Zn 3d": {"electrons_per_atom": 10.0, "centre_eV": -7.66, "lower_mark_eV": -8.2, "upper_mark_eV": -6.9}}, "states_at_the_fermi_level_per_eV_per_atom": 0.19, "mean_states_per_eV_per_atom_in_ranges_from_the_fermi_level": {"−1.5 to 0 eV": 0.33, "−0.3 to 0 eV": 0.25, "0 to 0.3 eV": 0.19, "0 to 1.5 eV": 0.26}, "shares_at_the_fermi_level_percent": {"Rh 4d": 8, "Au 5d": 7, "Zn 3d": 1, "the rest": 83}, "states_at_the_fermi_level_per_eV_per_atom_of_its_element": {"Rh 4d": 0.3, "Au 5d": 0.041, "Zn 3d": 0.004}}, "structure": {"cell": {"a": 10.051, "c": 10.509}, "sites": [["Rh", "3a", 0, 0, 0], ["Au", "18h", 0.1596, 0.8404, 0.0575], ["Zn", "18h", 0.0917, 0.9083, 0.8147], ["Zn", "18h", 0.099, 0.901, 0.392]], "relaxed_in": "r²SCAN", "starting_structure": "a calculated one from the Alexandria database"}, "ground_state": {"method": "r²SCAN", "program": "our DFT code", "energy_above_hull_meV_per_atom": 91, "magnetic_order": "none"}, "notes_on_the_results": {"notes": ["Within 1.5 eV of the Fermi level the density of states, per eV and atom and averaged over about 0.1 eV, is highest (0.40) at −0.75 eV. Within 1.5 eV of the Fermi level it is lowest (0.19) at the Fermi level.", "The rest of the states lies in shells that aren't named, such as most elements' outer s, or in no orbital, as between the atoms. At the Fermi level it is so large that the named shells are a poor description. Most metals' empty p shells aren't projected on, so their neighbours' counts and shares take in part of that weight."]}, "run_times": {"this_property": ["Our DFT code, r²SCAN single point with density of states (19 atoms, 6×6×6 k-mesh, 10×10×10 k-mesh for the density of states): 56 s on 16 vCPUs (Intel Xeon)."]}}